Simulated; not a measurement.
{"formula": "HfB12", "space_group": "Fm-3m", "property": "electric field gradients and quadrupole couplings", "method": {"name": "r²SCAN", "program": "dft", "known_error": "In our tests on 74 crystals, 83 quadrupole couplings of various elements lay typically 10% from the measured ones, and within 25% four times in five, though small ones can be far off."}, "notes": ["The gradients are for atoms at rest. Vzz is the tensor's principal value of largest size. A coupling is the size of eQVzz/h, for the isotope's tabulated quadrupole moment Q (Stone, IAEA, INDC(NDS)-0833, 2021).", "Spin–orbit coupling is left out, which can move the gradients at and beside Hf. In our tests it moved some heavy elements' by next to nothing, and Bi's in Bi₂Se₃ by over half."], "caution": "Some of these results are doubtful; see the notes after them.", "values": {"sites": {"Hf": {"Vzz_1e21_V_per_m2": 0.0}, "B": {"Vzz_1e21_V_per_m2": 1.14, "asymmetry": 0.91, "Vzz_axis": "along ⟨110⟩", "isotope": "11B", "quadrupole_coupling_size_MHz": 1.12, "highest_NQR_line_MHz": 0.634}}}, "structure": {"cell": {"a": 7.373}, "sites": [["Hf", "4a", 0, 0, 0], ["B", "48i", 0.5, 0.1698, 0.1698]], "relaxed_in": "r²SCAN", "starting_structure": "a calculated one from the Materials Project"}, "ground_state": {"method": "r²SCAN", "program": "dft", "energy_above_hull_meV_per_atom": 52, "magnetic_order": "none"}, "notes_on_the_results": {"notes": ["By Löwdin's projections, B's p orbital along the axis of Vzz holds 0.75 electrons, and the two across it 0.83 each on average. These counts move charge from anions to cations, so they compare only between sites with like neighbours, and to about 0.03 electron. So small an imbalance says little about the gradient.", "Where the asymmetry is near 1, Vzz's sign and axis say little."]}, "run_times": {"this_property": ["r²SCAN single point with electric field gradients, 2 runs (13 atoms): 8 s (12×12×12 k-mesh) and 13 s (1,024 k-points) on 4 vCPUs (Intel Xeon).", "r²SCAN single point (13 atoms, 1,024 k-points): 5 s on 4 vCPUs (AMD EPYC).", "Together these used 1.7 vCPU-minutes."]}}